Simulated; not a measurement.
{"material": "amorphous MgAl₂O₄", "defect": "interstitial Ag", "method": "These results are calculated by density functional theory, in the hybrid HSE06 unless a key names another functional. The film is modelled by 6 periodic cells, with no surface, which were chosen from 8 for a low energy and a wide gap. First the learned potential PET-MAD-S 1.6 quenched them from the melt at about 60 K/ps, with springs to keep hot anions from pairing. r²SCAN then aged each by keeping whichever of over 100 local disturbances lowered it, and r²SCAN+rVV10 relaxed it to zero stress. Plain r²SCAN then relaxed its atoms once more. Each site is a random hollow of a cell. The film only relaxes about the defect, and isn't melted or annealed with it, so an impurity that was there during growth may be bonded otherwise. The search can move the defect by a bond or more, and to another place at each charge. Our plane-wave PAW DFT code relaxed each charge at fixed volume and spin, first in r²SCAN (500 eV) from distorted starts and from the neighbouring charges' structures, and then in HSE06 (450 eV) from the best of those, and at some sites also from the bond that two holes make in the cell with nothing added, at the k-point (¼, ¼, ¼), with Γ too for the band edges. Spin–orbit coupling and zero-point motion are left out. Charged cells have Kumagai and Oba's correction, and vertical levels that of Gake et al., both in our own code, with the film's dielectric constants from perturbation theory in r²SCAN, at Γ in one to three of its cells. A carrier that is trapped away from the defect gets a point charge of its own, even in a neutral cell. Where such a neutral has one pair and no spin, the defect's point charge is shifted by the dipole of the ions' moves. With a distant carrier the correction is rough, and can be off by more than the error stated below.", "known_error": "In our tests, mostly on vacancies, H and main-group guests in oxides and nitrides, a site's thermodynamic level in HSE06 moved by 0.05 eV in VASP at the same structures (root mean square), by 0.2 in a cell four times as large, and by 0.2 with 60% more starts, which moved a mean of six sites by 0.1. Most hardly moved, and a few by 1 eV or more. Those starts moved HSE06's vertical levels by 0.4 eV, and formation energies in both HSE06 and r²SCAN by 0.2, apart from two sites in Si₃N₄. Where we compared them, HSE06's gaps of such cells lay from about 1.5 eV under measured ones (SiO₂ and AlN) to about 1 over (Nb₂O₅), so whether a level near an edge is in a real film's gap isn't settled.", "check_against_measurements": "In HSE06, eleven vertical levels in amorphous oxides were 0.9 eV from measured absorption, photoemission and detrapping energies (root mean square), which misses our bar of 0.6, though an absorption also has the attraction that these leave out. The error in a change was 1.2 eV, against 2.1 for predicting none. HSE06's thermodynamic levels in two silicate glasses failed against redox potentials in melts: under 80% of pairs were in order, and changes were worse than predicting none. A melt compensates each charge and these cells don't, and the errors follow the defect's charge, by about 1 eV for each unit.", "definitions": "A level is the Fermi level at which two relaxed charges are equal in energy, whatever barrier lies between them. A vertical level keeps the atoms of its first charge, and has no attraction between electron and hole. Each method's edges are its own highest filled and lowest empty levels of the same cell with nothing added. They can be tail states, and they and the film's own traps can lie on the miscoordinated atoms that a fast quench leaves. U is the level at which a charge gains an electron less that at which it loses one. It is given only at sites where every carrier is on or beside the defect, and the spin on the Ag changes in both steps with no bond between anions made or broken, so its mean needn't be the difference of the mean levels. A carrier counts as spread if under about half of it lies in a sphere of 15 atoms' volume. So small a cell can't hold a shallow, hydrogen-like state. A state with no unpaired electron is spin-restricted. Each method has its own state of each charge, which is the lowest that it found before any correction, except that one with a spread carrier has to be 0.7 eV lower to count, and one with a carrier trapped elsewhere 0.5 eV. Charges that weren't tried can be lower, as the film itself can trap further carriers. A bond is any contact within 0.45 Å of the covalent radii's sum that no third atom bridges at over 80°. But two cations, or two anions, that have two N or O neighbours in common count as bonded only if they share a filled orbital near the gap. Formation energies have the Fermi level at the method's own valence edge, and exchange atoms with fcc Ag. They leave out what the glass itself gained, where undoing the defect shows a gain. If the Ag held all the change, its formal valence would be the charge. An atom's spin or share is that in its Voronoi cell. Where a state lists contacts between the film's cations, two that have an N or O neighbour in common appear only if they share a filled orbital near the gap. A real bond can be missing from that list.", "charges_tried": ["+3", "+2", "+1", "0", "−1"], "site": "6 of 6", "place_angstrom": [10.29, 9.06, 10.33], "the_host_cells_atoms_by_number_of_bonds_in_r2scan": {"Al": {"4": 23, "5": 6, "6": 1}, "Mg": {"4": 3, "5": 10, "6": 2}, "O": {"2": 1, "3": 36, "4": 23}}, "structure_before_relaxing_made_from_the_r2scan_host": {"lattice_angstrom": [[10.777, 0.455, 0.009], [0.46, 10.719, 0.26], [0.009, 0.255, 10.437]], "positions_angstrom": {"Al1": [5.58, 5.84, 9.17], "Al2": [3.42, 5.68, 2.55], "Al3": [3.19, 7.6, 10.4], "Al4": [10.91, 7.43, 4.45], "Al5": [8.45, 6.9, 9.33], "Al6": [9.54, 1.16, 0.2], "Al7": [2.92, 4.73, 9.94], "Al8": [7.82, 10.44, 2.09], "Al9": [3.44, 0.63, 5.79], "Al10": [1.06, 5.34, 6.93], "Al11": [5.1, 0.59, 8.4], "Al12": [5.46, 10.96, 3.28], "Al13": [1.21, 2.28, 7.05], "Al14": [6.69, 5.85, 2.71], "Al15": [5.14, 2.85, 4.36], "Al16": [1.05, 9.65, 5.52], "Al17": [4.01, 3.77, 7.15], "Al18": [10.53, 1.83, 4.26], "Al19": [8.96, 7.82, 1.98], "Al20": [1.14, 8.8, 1.33], "Al21": [8.56, 9.92, 9.48], "Al22": [2.88, 5.2, 4.97], "Al23": [10.39, 8.37, 7.39], "Al24": [2.62, 1.91, 9.52], "Al25": [9.21, 4.4, 7.42], "Al26": [1.63, 0.43, 1.91], "Al27": [6.62, 8.29, 3.85], "Al28": [11.25, 3.87, 10.9], "Al29": [7.09, 1.99, 6.51], "Al30": [5.28, 3.91, 1.31], "Mg31": [6.42, 8.4, 0.44], "Mg32": [6.76, 9.64, 7.0], "Mg33": [8.61, 10.13, 4.85], "Mg34": [3.24, 8.6, 4.04], "Mg35": [9.54, 4.7, 3.35], "Mg36": [6.44, 4.97, 5.8], "Mg37": [7.59, 2.41, 3.0], "Mg38": [1.14, 10.15, 9.04], "Mg39": [9.51, 1.0, 7.07], "Mg40": [8.37, 6.99, 5.31], "Mg41": [8.75, 4.52, 0.59], "Mg42": [4.3, 10.02, 1.06], "Mg43": [0.45, 5.89, 0.9], "Mg44": [6.89, 3.56, 8.7], "Mg45": [2.75, 2.63, 2.42], "O46": [10.46, 10.87, 4.7], "O47": [2.54, 9.39, 2.22], "O48": [1.3, 1.29, 8.51], "O49": [1.77, 8.66, 10.11], "O50": [1.33, 8.23, 4.53], "O51": [3.48, 6.61, 4.06], "O52": [3.31, 3.4, 8.81], "O53": [2.79, 4.26, 3.44], "O54": [5.02, 10.57, 7.17], "O55": [6.17, 4.46, 10.26], "O56": [7.74, 4.51, 2.29], "O57": [11.22, 9.96, 7.28], "O58": [10.61, 4.61, 1.73], "O59": [6.79, 0.56, 3.42], "O60": [9.0, 8.45, 8.53], "O61": [0.23, 3.79, 7.29], "O62": [2.77, 5.04, 6.8], "O63": [7.05, 7.43, 2.1], "O64": [9.5, 6.68, 3.57], "O65": [8.37, 9.09, 3.19], "O66": [1.2, 4.74, 10.0], "O67": [4.53, 8.32, 0.25], "O68": [2.71, 10.2, 5.5], "O69": [9.26, 2.89, 3.88], "O70": [8.2, 11.1, 6.63], "O71": [6.72, 2.97, 5.14], "O72": [2.91, 2.23, 6.52], "O73": [7.25, 8.64, 5.49], "O74": [3.59, 3.76, 0.94], "O75": [3.87, 0.73, 9.61], "O76": [3.85, 6.18, 9.47], "O77": [6.9, 10.19, 9.01], "O78": [8.41, 9.19, 0.7], "O79": [9.37, 0.44, 9.09], "O80": [1.0, 5.57, 5.15], "O81": [8.39, 5.31, 6.21], "O82": [0.62, 10.52, 1.11], "O83": [8.37, 2.8, 7.48], "O84": [9.88, 8.12, 5.76], "O85": [5.13, 9.24, 3.8], "O86": [0.14, 1.45, 6.0], "O87": [4.4, 1.28, 4.47], "O88": [6.14, 10.24, 1.61], "O89": [1.12, 1.51, 3.17], "O90": [9.79, 3.11, 10.33], "O91": [4.51, 4.16, 5.38], "O92": [5.55, 2.85, 2.65], "O93": [8.17, 1.18, 1.26], "O94": [6.62, 6.41, 4.37], "O95": [2.45, 6.37, 1.26], "O96": [9.14, 6.56, 0.51], "O97": [6.7, 7.16, 9.39], "O98": [1.72, 1.91, 0.62], "O99": [0.48, 6.57, 7.94], "O100": [3.46, 0.77, 2.1], "O101": [5.12, 5.5, 2.06], "O102": [5.79, 2.13, 7.78], "O103": [8.58, 5.16, 8.91], "O104": [5.59, 4.83, 7.69], "O105": [10.78, 8.09, 1.86], "Ag106": [10.29, 9.06, 10.33]}}, "gap_in_hse06_ev": 5.0, "gap_in_r2scan_ev": 3.91, "levels": [{"charges": "+3/+2", "above_valence_edge_in_hse06_ev": 1.04, "below_conduction_edge_in_hse06_ev": 3.96, "above_valence_edge_in_r2scan_ev": -0.28, "notes_on_hse06": ["Here a carrier lies mainly on the film's atoms beyond the defect's first neighbours at charge +3, in a trap that the film has anyway or that the defect made."]}, {"charges": "+2/+1", "above_valence_edge_in_hse06_ev": -0.29, "below_conduction_edge_in_hse06_ev": 5.29, "above_valence_edge_in_r2scan_ev": -0.79, "notes_on_hse06": ["Here it lies below the valence edge, so charge +2 is at best metastable."]}, {"charges": "+1/0", "above_valence_edge_in_hse06_ev": 3.21, "below_conduction_edge_in_hse06_ev": 1.79, "above_valence_edge_in_r2scan_ev": 2.28}, {"charges": "0/−1", "above_valence_edge_in_hse06_ev": 3.55, "below_conduction_edge_in_hse06_ev": 1.46, "above_valence_edge_in_r2scan_ev": 2.62}, {"charges": "+3/+1", "above_valence_edge_in_hse06_ev": 0.38, "below_conduction_edge_in_hse06_ev": 4.63, "above_valence_edge_in_r2scan_ev": -0.53, "notes_on_hse06": ["Here a carrier lies mainly on the film's atoms beyond the defect's first neighbours at charge +3, in a trap that the film has anyway or that the defect made."]}], "vertical_levels": [{"from_charge": "+2", "to_charge": "+1", "above_valence_edge_in_hse06_ev": 2.1, "below_conduction_edge_in_hse06_ev": 2.91}, {"from_charge": "+1", "to_charge": "0", "above_valence_edge_in_hse06_ev": 4.38, "below_conduction_edge_in_hse06_ev": 0.63}, {"from_charge": "0", "to_charge": "+1", "above_valence_edge_in_hse06_ev": 2.08, "below_conduction_edge_in_hse06_ev": 2.92}, {"from_charge": "0", "to_charge": "−1", "above_valence_edge_in_hse06_ev": 4.87, "below_conduction_edge_in_hse06_ev": 0.13}, {"from_charge": "−1", "to_charge": "0", "above_valence_edge_in_hse06_ev": 2.37, "below_conduction_edge_in_hse06_ev": 2.64}], "u_by_charge_in_hse06_ev": {"+1": 3.5, "0": 0.34}, "states_in_hse06": [{"charge": "+3", "unpaired_electrons": 0, "carriers": "some trapped elsewhere in the film", "lowest_of_the_charges_tried_at_fermi_levels": "below 0.38 eV", "formation_energy_in_r2scan_ev": 0.99, "correction_included_in_hse06_ev": 2.64, "bonds_of_the_added_Ag": "O at 2.22, O at 2.30 Å", "new_bonds_between_anions": ["O50–O51 at 1.47 Å"], "trapped_pairs": [{"what": "two holes, in a new bond", "mainly_on": [{"atom": "O50", "from_the_added_atom_angstrom": 4.8, "bonds": "O at 1.47, Al at 1.86, Mg at 1.98 Å"}, {"atom": "O51", "from_the_added_atom_angstrom": 4.8, "bonds": "O at 1.47, Al at 1.86, Al at 2.21, Mg at 2.25 Å"}]}], "other_minima": [{"uncorrected_energy_over_this_in_hse06_ev": 0.68, "unpaired_electrons": 0}, {"uncorrected_energy_over_this_in_hse06_ev": 1.0, "unpaired_electrons": 2}, {"uncorrected_energy_over_this_in_hse06_ev": 1.38, "unpaired_electrons": 0, "carriers": "on or beside the defect"}], "unpaired_electrons_tried_in_either_method": [0, 2], "starts": {"HSE06": 4, "r²SCAN": 18}, "largest_force_ev_per_angstrom": 0.022, "relaxed_positions_of_atoms_that_moved_over_0.15_angstrom": {"Al2": [3.32, 5.37, 2.31], "Al4": [10.93, 7.36, 4.11], "Al10": [0.85, 5.19, 6.76], "Al16": [1.05, 10.11, 5.86], "Al18": [10.53, 1.76, 4.13], "Al20": [1.1, 8.77, 1.47], "Al22": [2.71, 4.96, 4.92], "Al30": [5.5, 4.04, 1.4], "Mg32": [6.98, 9.74, 6.99], "Mg33": [8.76, 10.11, 4.81], "Mg34": [3.34, 8.83, 4.02], "Mg35": [10.09, 4.68, 3.64], "Mg38": [1.01, 10.14, 9.23], "Mg39": [9.41, 1.13, 7.28], "Mg45": [3.09, 2.56, 2.31], "O46": [10.67, 10.73, 4.55], "O49": [1.6, 8.58, 10.23], "O50": [1.9, 7.51, 4.32], "O51": [3.04, 6.61, 4.13], "O53": [2.69, 4.13, 3.38], "O55": [5.99, 4.49, 10.17], "O56": [7.33, 4.36, 2.07], "O61": [0.13, 3.62, 7.21], "O62": [2.57, 4.92, 6.71], "O64": [9.37, 6.55, 3.52], "O67": [4.45, 8.38, 0.1], "O68": [2.76, 10.08, 5.58], "O70": [8.29, 11.21, 6.53], "O73": [7.44, 8.65, 5.55], "O74": [3.64, 4.04, 1.0], "O77": [6.98, 10.32, 8.96], "O80": [0.75, 5.27, 4.93], "O84": [10.15, 8.19, 5.53], "O86": [0.2, 1.18, 5.98], "O92": [5.27, 2.78, 2.62], "O99": [0.2, 6.38, 7.78], "O101": [5.05, 5.57, 2.3], "O102": [5.74, 2.19, 7.61], "O105": [10.8, 8.06, 2.25], "Ag106": [15.09, 9.17, 8.25]}}, {"charge": "+2", "unpaired_electrons": 1, "carriers": "on or beside the defect", "formation_energy_in_r2scan_ev": 0.71, "correction_included_in_hse06_ev": 1.42, "bonds_of_the_added_Ag": "O at 2.09, O at 2.13, O at 2.18, O at 2.23 Å", "atoms_with_most_spin": [{"atom": "Ag106", "spin": 0.46}, {"atom": "O105", "spin": 0.17, "from_the_added_atom_angstrom": 2.1, "bonds": "Al at 1.76, Al at 1.86, Ag at 2.13, Mg at 2.19 Å"}, {"atom": "O96", "spin": 0.15, "from_the_added_atom_angstrom": 2.2, "bonds": "Al at 1.78, Al at 1.90, Mg at 2.08, Ag at 2.18 Å"}, {"atom": "O49", "spin": 0.11, "from_the_added_atom_angstrom": 2.2, "bonds": "Al at 1.84, Al at 1.86, Mg at 2.01, Ag at 2.23 Å"}], "other_minima": [{"uncorrected_energy_over_this_in_hse06_ev": 1.76, "unpaired_electrons": 1, "carriers": "some trapped elsewhere in the film"}, {"uncorrected_energy_over_this_in_hse06_ev": 2.41, "unpaired_electrons": 1}], "unpaired_electrons_tried_in_either_method": [1], "starts": {"HSE06": 4, "r²SCAN": 21}, "largest_force_ev_per_angstrom": 0.043, "relaxed_positions_of_atoms_that_moved_over_0.15_angstrom": {"Al2": [3.54, 5.82, 2.83], "Al3": [3.24, 7.54, 10.59], "Al4": [11.06, 7.31, 4.85], "Al5": [8.26, 6.9, 9.21], "Al7": [3.03, 4.59, 9.9], "Al10": [1.19, 5.19, 7.48], "Al17": [4.12, 3.56, 7.23], "Al19": [8.87, 7.94, 1.76], "Al22": [2.89, 5.22, 5.25], "Al28": [11.3, 3.91, 10.71], "Mg35": [9.55, 4.57, 3.27], "Mg43": [0.84, 5.71, 2.35], "Mg45": [2.62, 2.77, 2.52], "O51": [3.64, 6.63, 4.38], "O52": [3.55, 3.2, 8.96], "O53": [2.45, 4.55, 3.5], "O58": [10.71, 4.65, 1.59], "O62": [2.89, 4.88, 7.11], "O64": [10.05, 6.44, 3.68], "O66": [1.32, 4.61, 9.6], "O74": [3.47, 3.86, 1.07], "O75": [3.78, 0.56, 9.58], "O80": [1.17, 5.64, 5.69], "O95": [2.5, 6.58, 1.61], "O96": [8.99, 6.63, 0.39], "O97": [6.57, 7.2, 9.29], "O99": [0.42, 6.63, 8.13], "O102": [5.66, 2.13, 7.69], "O105": [10.73, 8.05, 1.68], "Ag106": [11.0, 7.46, 10.18]}}, {"charge": "+1", "unpaired_electrons": 0, "carriers": "on or beside the defect", "lowest_of_the_charges_tried_at_fermi_levels": "above 0.38 eV and below 3.21 eV", "formation_energy_in_r2scan_ev": -0.08, "correction_included_in_hse06_ev": 0.53, "bonds_of_the_added_Ag": "O at 2.39, O at 2.42, Al at 3.05, Mg at 3.12 Å", "unpaired_electrons_tried_in_either_method": [0, 2], "starts": {"HSE06": 3, "r²SCAN": 16}, "largest_force_ev_per_angstrom": 0.002, "relaxed_positions_of_atoms_that_moved_over_0.15_angstrom": {"Mg38": [1.04, 10.23, 9.14], "O68": [2.72, 10.13, 5.71], "O99": [0.65, 6.65, 7.93], "Ag106": [14.15, 9.27, 7.65]}}, {"charge": "0", "unpaired_electrons": 1, "carriers": "on or beside the defect", "lowest_of_the_charges_tried_at_fermi_levels": "above 3.21 eV and below 3.55 eV", "formation_energy_in_r2scan_ev": 2.2, "bonds_of_the_added_Ag": "Mg at 3.24 Å", "atoms_with_most_spin": [{"atom": "Ag106", "spin": 0.57}], "unpaired_electrons_tried_in_either_method": [1], "starts": {"HSE06": 2, "r²SCAN": 21}, "largest_force_ev_per_angstrom": 0.006, "relaxed_positions_of_atoms_that_moved_over_0.15_angstrom": {"Ag106": [14.73, 8.64, 7.13]}}, {"charge": "−1", "unpaired_electrons": 0, "carriers": "on or beside the defect", "lowest_of_the_charges_tried_at_fermi_levels": "above 3.55 eV", "formation_energy_in_r2scan_ev": 4.83, "correction_included_in_hse06_ev": -0.15, "bonds_of_the_added_Ag": "Mg at 2.75, Al at 3.04 Å", "other_minima": [{"uncorrected_energy_over_this_in_hse06_ev": 0.16, "unpaired_electrons": 0}], "unpaired_electrons_tried_in_either_method": [0], "starts": {"HSE06": 2, "r²SCAN": 19}, "largest_force_ev_per_angstrom": 0.036, "relaxed_positions_of_atoms_that_moved_over_0.15_angstrom": {"Mg38": [2.02, 9.82, 8.51], "Mg39": [9.6, 0.97, 7.24], "O48": [1.36, 1.17, 8.39], "O54": [5.12, 10.8, 7.06], "O67": [4.53, 8.21, 0.42], "O71": [6.69, 2.91, 5.28], "O76": [3.91, 6.04, 9.55], "O77": [6.8, 10.04, 9.01], "O79": [9.13, 0.52, 9.13], "O82": [0.52, 10.55, 1.22], "O87": [4.31, 1.36, 4.37], "O102": [5.97, 2.05, 7.99], "Ag106": [14.58, 8.52, 7.38]}}]}